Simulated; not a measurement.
{"formula": "Li4Mg2HgTl", "space_group": "P-4m2", "property": "electric field gradients and quadrupole couplings", "method": {"name": "r²SCAN", "program": "dft", "known_error": "These runs use's own PAW data, which differ from the ground state's."}, "notes": ["The gradients are for atoms at rest. Vzz is the tensor's principal value of largest size. A coupling is the size of eQVzz/h, for the isotope's tabulated quadrupole moment Q (Stone, IAEA, INDC(NDS)-0833, 2021). A site's number counts its element's sites in the structure's order.", "Spin–orbit coupling is left out, which can move the gradients at and beside Hg and Tl. In our tests it moved some heavy elements' by next to nothing, and Bi's in Bi₂Se₃ by over half.", "We haven't compared a gradient at Hg with measurement, so the known error doesn't cover it."], "caution": "Some of these results are doubtful; see the notes after them.", "values": {"sites": {"Li1": {"Vzz_1e21_V_per_m2": 0.0}, "Li2": {"Vzz_1e21_V_per_m2": -0.01}, "Li3": {"Vzz_1e21_V_per_m2": 0.01}, "Mg": {"Vzz_1e21_V_per_m2": 0.09, "asymmetry": 0.93, "isotope": "25Mg", "quadrupole_coupling_size_MHz": 0.412, "highest_NQR_line_MHz": 0.11}, "Hg": {"Vzz_1e21_V_per_m2": 0.51, "asymmetry": 0.0, "Vzz_axis": "along c", "isotope": "201Hg", "quadrupole_coupling_size_MHz": 4.79, "highest_NQR_line_MHz": 2.39}, "Tl": {"Vzz_1e21_V_per_m2": null}}}, "structure": {"cell": {"a": 4.767, "c": 6.656}, "sites": [["Li", "1a", 0, 0, 0], ["Li", "1c", 0.5, 0.5, 0.5], ["Li", "2g", 0, 0.5, 0.2455], ["Mg", "2g", 0, 0.5, 0.7577], ["Hg", "1b", 0.5, 0.5, 0], ["Tl", "1d", 0, 0, 0.5]], "relaxed_in": "r²SCAN", "starting_structure": "a calculated one from the Open Quantum Materials Database"}, "ground_state": {"method": "r²SCAN", "program": "dft", "energy_above_hull_meV_per_atom": 6, "magnetic_order": "none"}, "notes_on_the_results": {"notes": ["In 10²¹ V/m², Vzz comes out as +1.5 (asymmetry 0.00) at Tl. That isn't given as a value, since it changes much with the k-points.", "At Hg, a coarser mesh of k-points changes the gradient by 12%.", "At Li1, Vzz is under 0.005 in size, and is counted as zero.", "At Li2, Li3 and Mg, a coarser mesh of k-points may change the gradient by up to a quarter, or by 0.04 × 10²¹ V/m² where it is small.", "At Li2 the asymmetry comes out as 0.00, and 7Li's coupling and highest NQR line as 0.011 and 0.006 MHz. Only Vzz is given as a value, and it shows only that the gradient is near zero, since in a metal so small a one may be mostly the k-mesh's noise.", "At Li3 the asymmetry comes out as 0.91, and 7Li's coupling and highest NQR line as 0.0097 and 0.0055 MHz. Only Vzz is given as a value, and it shows only that the gradient is near zero, since in a metal so small a one may be mostly the k-mesh's noise.", "Where the asymmetry is near 1, Vzz's sign and axis say little."]}, "run_times": {"this_property": ["r²SCAN single point with electric field gradients (8 atoms, 2,592 k-points): 88 s on 4 vCPUs (Intel Xeon).", "r²SCAN single point with electric field gradients on a coarser k-mesh as a check (8 atoms, 1,210 k-points): 51 s on 4 vCPUs (Intel Xeon).", "Together these used 9.3 vCPU-minutes."]}}